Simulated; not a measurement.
{"formula": "K2ZrI6", "space_group": "R-3", "property": "Bader charges", "method": {"name": "r²SCAN+rVV10, with Bader's analysis of the density", "program": "our DFT code", "known_error": "In our tests on over 100 crystals, our DFT code's and VASP's mean charges of an element differed by 0.01 e in the median, and by about 0.3 e at most, in perchlorates, where our DFT code's match a calculation with all the electrons."}, "notes": ["A Bader charge is not an oxidation state: in a salt it's usually smaller, and in an alloy it also counts how the atoms share the space.", "Our own script averages the atoms' charges, and gives any maximum of the density on a bond between two like atoms of a non-metal or metalloid to those atoms.", "The values leave out spin–orbit coupling.", "The remaining notes are on the crystal's structure and ground state.", "The gap of a halide in r²SCAN+rVV10 is typically 25 to 35% too narrow, by our tests.", "With spin–orbit coupling a gap in r²SCAN+rVV10 is usually too narrow, so it needn't be nearer the real one than the gap without."], "caution": "The crystal's structure or ground state is in some doubt; see the notes after the results.", "structure": {"cell": {"a": 8.135, "c": 19.337}, "sites": [["K", "6c", 0, 0, 0.2691], ["Zr", "3a", 0, 0, 0], ["I", "18f", 0.0892, 0.3231, 0.0849]], "relaxed_in": "r²SCAN+rVV10", "starting_structure": "a calculated one, made by putting other elements into a structure from the Materials Project or the Crystallography Open Database and relaxing it with the learned potential PET-OMat"}, "values": {"mean_charges_e": {"K": 0.86, "Zr": 2.06, "I": -0.63}, "mean_basin_volumes_Å3": {"K": 24.5, "Zr": 14.1, "I": 51.0}}, "ground_state": {"method": "r²SCAN+rVV10", "program": "our DFT code", "energy_above_hull_meV_per_atom": 19, "magnetic_order": "none"}, "notes_on_the_results": {"notes": ["The remaining notes are on the crystal's structure and ground state.", "The crystal's relaxation moved far from the starting structure.", "The crystal's strongest bonds, judged by their lengths, formed layers before its relaxation, and now form a three-dimensional network.", "The crystal lies 19 meV per atom above another structure of this formula, one from Alexandria in space group P2_1/c."]}, "run_times": {"this_property": ["Our DFT code, r²SCAN+rVV10 single point with Bader charges (9 atoms, 5×5×5 k-mesh): 42 s on 4 vCPUs (Intel Xeon)."]}}